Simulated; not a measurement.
{"formula": "C16H14N2O5", "space_group": "P-1", "property": "electric field gradients and quadrupole couplings", "method": {"name": "r²SCAN+rVV10", "program": "dft", "known_error": "In our tests on 74 crystals, 83 quadrupole couplings of various elements lay typically 10% from the measured ones, and within 25% four times in five, though small ones can be far off."}, "notes": ["The gradients are for atoms at rest. Vzz is the tensor's principal value of largest size. A coupling is the size of eQVzz/h, for the isotope's tabulated quadrupole moment Q (Stone, IAEA, INDC(NDS)-0833, 2021). A site's number counts its element's sites in the structure's order.", "Our tests had no ²H, and no ¹⁴N in a molecule. Where water or a CH₃, NH₃ or NH₄ group turns, a measured coupling is an average, and can be far smaller."], "caution": "Some of these results are doubtful; see the notes after them.", "structure": {"cell": {"a": 6.76, "b": 7.514, "c": 15.144, "alpha": 83.15, "beta": 73.43, "gamma": 67.78}, "sites": [["C", "2i", 0.0562, 0.4313, 0.3634], ["C", "2i", 0.1409, 0.2243, 0.3376], ["C", "2i", 0.1546, 0.1693, 0.2516], ["C", "2i", 0.2233, 0.1219, 0.8992], ["C", "2i", 0.2408, 0.0744, 0.8113], ["C", "2i", 0.2123, 0.079, 0.4018], ["C", "2i", 0.2278, 0.038, 0.0637], ["C", "2i", 0.2355, 0.9745, 0.2273], ["C", "2i", 0.2594, 0.9845, 0.9717], ["C", "2i", 0.2598, 0.916, 0.1367], ["C", "2i", 0.3051, 0.8831, 0.7912], ["C", "2i", 0.2965, 0.8825, 0.3803], ["C", "2i", 0.3038, 0.834, 0.2937], ["C", "2i", 0.3171, 0.7916, 0.9469], ["C", "2i", 0.343, 0.7404, 0.8591], ["C", "2i", 0.379, 0.735, 0.4498], ["H", "2i", 0.177, 0.4635, 0.3872], ["H", "2i", 0.0995, 0.2811, 0.2025], ["H", "2i", 0.0943, 0.5323, 0.5799], ["H", "2i", 0.02, 0.5244, 0.3045], ["H", "2i", 0.2104, 0.1841, 0.7587], ["H", "2i", 0.1786, 0.1897, 0.0749], ["H", "2i", 0.2451, 0.0321, 0.5264], ["H", "2i", 0.2506, 0.7472, 0.5144], ["H", "2i", 0.3147, 0.7618, 0.1277], ["H", "2i", 0.3684, 0.6827, 0.2764], ["H", "2i", 0.3402, 0.6798, 0.9992], ["H", "2i", 0.3873, 0.5921, 0.8425], ["H", "2i", 0.4358, 0.5903, 0.4238], ["H", "2i", 0.5172, 0.7526, 0.4672], ["O", "2i", -0.0517, 0.56, 0.1349], ["O", "2i", 0.2516, 0.3746, 0.9622], ["O", "2i", 0.1985, 0.1387, 0.4842], ["O", "2i", 0.2839, 0.9671, 0.643], ["O", "2i", 0.3901, 0.6633, 0.6804], ["N", "2i", 0.1703, 0.3256, 0.9107], ["N", "2i", 0.3288, 0.8338, 0.6991]], "relaxed_in": "r²SCAN+rVV10", "starting_structure": "a measured one from the Crystallography Open Database"}, "values": {"sites": {"C1": {"Vzz_1e21_V_per_m2": 0.91, "asymmetry": 0.23}, "C2": {"Vzz_1e21_V_per_m2": 2.44, "asymmetry": 0.4}, "C3": {"Vzz_1e21_V_per_m2": 2.8, "asymmetry": 0.06}, "C4": {"Vzz_1e21_V_per_m2": 2.69, "asymmetry": 0.85}, "C5": {"Vzz_1e21_V_per_m2": 3.6, "asymmetry": 0.21}, "C6": {"Vzz_1e21_V_per_m2": -3.6, "asymmetry": 0.07}, "C7": {"Vzz_1e21_V_per_m2": 2.2, "asymmetry": 0.68}, "C8": {"Vzz_1e21_V_per_m2": 2.2, "asymmetry": 0.34}, "C9": {"Vzz_1e21_V_per_m2": 3.21, "asymmetry": 0.32}, "C10": {"Vzz_1e21_V_per_m2": 3.64, "asymmetry": 0.25}, "C11": {"Vzz_1e21_V_per_m2": -2.58, "asymmetry": 0.94}, "C12": {"Vzz_1e21_V_per_m2": 2.22, "asymmetry": 0.37}, "C13": {"Vzz_1e21_V_per_m2": 2.75, "asymmetry": 0.21}, "C14": {"Vzz_1e21_V_per_m2": 2.64, "asymmetry": 0.25}, "C15": {"Vzz_1e21_V_per_m2": 3.48, "asymmetry": 0.26}, "C16": {"Vzz_1e21_V_per_m2": 0.86, "asymmetry": 0.65}, "H1": {"Vzz_1e21_V_per_m2": 2.79, "asymmetry": 0.03, "isotope": "2H", "quadrupole_coupling_size_MHz": 0.193, "highest_NQR_line_MHz": 0.146}, "H2": {"Vzz_1e21_V_per_m2": 2.83, "asymmetry": 0.08, "isotope": "2H", "quadrupole_coupling_size_MHz": 0.196, "highest_NQR_line_MHz": 0.151}, "H3": {"Vzz_1e21_V_per_m2": 2.8, "asymmetry": 0.04, "isotope": "2H", "quadrupole_coupling_size_MHz": 0.193, "highest_NQR_line_MHz": 0.147}, "H4": {"Vzz_1e21_V_per_m2": 2.83, "asymmetry": 0.04, "isotope": "2H", "quadrupole_coupling_size_MHz": 0.196, "highest_NQR_line_MHz": 0.149}, "H5": {"Vzz_1e21_V_per_m2": 2.87, "asymmetry": 0.03, "isotope": "2H", "quadrupole_coupling_size_MHz": 0.198, "highest_NQR_line_MHz": 0.15}, "H6": {"Vzz_1e21_V_per_m2": 2.83, "asymmetry": 0.11, "isotope": "2H", "quadrupole_coupling_size_MHz": 0.195, "highest_NQR_line_MHz": 0.152}, "H7": {"Vzz_1e21_V_per_m2": 3.64, "asymmetry": 0.12, "isotope": "2H", "quadrupole_coupling_size_MHz": 0.252, "highest_NQR_line_MHz": 0.196}, "H8": {"Vzz_1e21_V_per_m2": 2.77, "asymmetry": 0.04, "isotope": "2H", "quadrupole_coupling_size_MHz": 0.191, "highest_NQR_line_MHz": 0.145}, "H9": {"Vzz_1e21_V_per_m2": 2.82, "asymmetry": 0.07, "isotope": "2H", "quadrupole_coupling_size_MHz": 0.195, "highest_NQR_line_MHz": 0.15}, "H10": {"Vzz_1e21_V_per_m2": 2.82, "asymmetry": 0.08, "isotope": "2H", "quadrupole_coupling_size_MHz": 0.195, "highest_NQR_line_MHz": 0.15}, "H11": {"Vzz_1e21_V_per_m2": 2.9, "asymmetry": 0.08, "isotope": "2H", "quadrupole_coupling_size_MHz": 0.2, "highest_NQR_line_MHz": 0.154}, "H12": {"Vzz_1e21_V_per_m2": 2.92, "asymmetry": 0.03, "isotope": "2H", "quadrupole_coupling_size_MHz": 0.202, "highest_NQR_line_MHz": 0.153}, "H13": {"Vzz_1e21_V_per_m2": 2.78, "asymmetry": 0.04, "isotope": "2H", "quadrupole_coupling_size_MHz": 0.192, "highest_NQR_line_MHz": 0.146}, "H14": {"Vzz_1e21_V_per_m2": 2.7, "asymmetry": 0.03, "isotope": "2H", "quadrupole_coupling_size_MHz": 0.187, "highest_NQR_line_MHz": 0.142}, "O1": {"Vzz_1e21_V_per_m2": -22.0, "asymmetry": 0.69, "isotope": "17O", "quadrupole_coupling_size_MHz": 13.6, "highest_NQR_line_MHz": 3.78}, "O2": {"Vzz_1e21_V_per_m2": -22.4, "asymmetry": 0.67, "isotope": "17O", "quadrupole_coupling_size_MHz": 13.9, "highest_NQR_line_MHz": 3.88}, "O3": {"Vzz_1e21_V_per_m2": 14.3, "asymmetry": 0.52, "isotope": "17O", "quadrupole_coupling_size_MHz": 8.84, "highest_NQR_line_MHz": 2.53}, "O4": {"Vzz_1e21_V_per_m2": -20.9, "asymmetry": 0.87, "isotope": "17O", "quadrupole_coupling_size_MHz": 12.9, "highest_NQR_line_MHz": 3.5}, "O5": {"Vzz_1e21_V_per_m2": -21.9, "asymmetry": 0.71, "isotope": "17O", "quadrupole_coupling_size_MHz": 13.6, "highest_NQR_line_MHz": 3.76}, "N1": {"Vzz_1e21_V_per_m2": -2.19, "asymmetry": 0.35, "Vzz_axis": "at 62° to its shortest bond (to O)", "isotope": "14N", "quadrupole_coupling_size_MHz": 1.08, "highest_NQR_line_MHz": 0.908}, "N2": {"Vzz_1e21_V_per_m2": -2.2, "asymmetry": 0.52, "Vzz_axis": "at 59° to its shortest bond (to O)", "isotope": "14N", "quadrupole_coupling_size_MHz": 1.09, "highest_NQR_line_MHz": 0.957}}}, "ground_state": {"method": "r²SCAN+rVV10", "program": "dft", "energy_above_hull_meV_per_atom": 377, "magnetic_order": "none"}, "notes_on_the_results": {"notes": ["By Löwdin's projections, N1's p orbital along the axis of Vzz holds 1.13 electrons, and the two across it 1.06 each on average; N2's p orbital along the axis of Vzz holds 1.13 electrons, and the two across it 1.07 each on average. These counts move charge from anions to cations, so they compare only between sites with like neighbours, and to about 0.03 electron. In our tests an imbalance of under 0.2 electron followed the gradient poorly.", "Where the asymmetry is near 1, Vzz's sign and axis say little.", "The remaining notes are on the crystal's structure and ground state.", "The crystal's relaxation moved far from the starting structure.", "Its volume ends 7% smaller than in the measured structure from which it began. The calculation leaves out thermal and zero-point expansion.", "In our tests on crystals of molecules, so narrow a gap in r²SCAN+rVV10 was typically 25 to 40% narrower than HSE06's, which may itself be too narrow."]}, "run_times": {"this_property": ["r²SCAN+rVV10 single point with electric field gradients (74 atoms, 60 k-points): 26 s on 16 vCPUs (AMD EPYC).", "r²SCAN+rVV10 single point (74 atoms, 60 k-points): 96 s on 16 vCPUs (Intel Xeon).", "Together these used 33 vCPU-minutes."]}}